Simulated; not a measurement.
{"formula": "Pb3GeO5", "space_group": "P2_1", "property": "point defect", "of": {"defect": "Al on Ge's site"}, "method": {"name": "HSE06 supercell at one k-point, with the atoms held where r²SCAN left them after a search in PBEsol, and corrected for its size", "program": "VASP 6.6.1, with our DFT code for the band gap and the permittivities, and pydefect 0.10.1 for the correction", "known_error": "Only two deep acceptors' levels were checked, which were 0.06 and 0.13 eV deeper than measured; it binds localised holes less deeply than our study in r²SCAN, by up to 2 eV in the widest gaps."}, "notes": ["Charges from +1 to −1 were calculated, in a supercell of 72 atoms whose images lie 11.1 Å apart. There, at one mean-value k-point, away from Γ, VASP relaxed eight defect structures with PBEsol, and then, with r²SCAN, the best at each charge that the defect held. A relaxation stops, often at its first step in the second functional, once it is predicted to gain under 4 meV more in the first or 8 meV in the second, and that gain is counted. One that runs out of steps may have up to 50 meV left. The size correction (after Kumagai and Oba) uses a static permittivity of 12 to 28 by axis.", "Only the nearest neighbours are listed, so longer bonds may be left out.", "In such a compound of Pb, HSE06's gap may be too wide as well as too narrow, and the levels' depths err with it.", "The remaining notes are on the crystal's structure and ground state.", "The gap in r²SCAN is typically 20 to 30% too narrow, by our tests.", "With spin–orbit coupling a gap in r²SCAN is usually too narrow, so it needn't be nearer the real one than the gap without."], "caution": "The crystal's structure or ground state is in some doubt; see the notes after the results.", "structure": {"cell": {"a": 5.314, "b": 10.552, "c": 5.543, "beta": 93.17}, "sites": [["Pb", "2a", 0.0058, 0, 0.019], ["Pb", "2a", 0.0146, 0.7332, 0.4953], ["Pb", "2a", 0.476, 0.2487, 0.0526], ["Ge", "2a", 0.4758, 0.0082, 0.5536], ["O", "2a", 0.1248, 0.6936, 0.8933], ["O", "2a", 0.2, 0.5434, 0.4029], ["O", "2a", 0.3332, 0.0691, 0.8109], ["O", "2a", 0.3296, 0.0904, 0.3058], ["O", "2a", 0.4265, 0.8446, 0.5323]], "relaxed_in": "r²SCAN", "starting_structure": "a measured one from the Crystallography Open Database"}, "values": {"host_band_gap_eV": 3.31, "stable_charges": [0, -1], "further_charges_may_be_stable": true, "transition_levels": [{"charges": "0/-1", "above_valence_band_eV": 0.4, "below_conduction_band_eV": 2.9}]}, "ground_state": {"method": "r²SCAN", "program": "our DFT code", "energy_above_hull_meV_per_atom": 0, "magnetic_order": "none"}, "notes_on_the_results": {"notes": ["VASP then ran HSE06 on two of the defect's structures and on the perfect cell, with the atoms held. Those are the states that were stable in r²SCAN or might become so, and the hybrid hasn't tested any other charge. The valence-band top is the perfect cell's highest level, moved by r²SCAN's step from its k-point to the true top, and the gap of 3.3 eV is HSE06's by our DFT code. These values leave out spin–orbit coupling, which narrows the ground state's gap by 0.17 eV.", "As the Fermi level rises through the gap, the defect's charge goes from 0 to −1. (0/−1) lies 0.40 eV above the valence-band top and 2.90 eV below the conduction-band bottom. No positive state was found to be stable in the gap (but no starting structure put a second hole into the first one's distortion).", "Counting from the valence-band top, the study from r²SCAN's energies, in the same gap, has (0/−1) at 0.63 eV. That study's energy at a charge of 0 isn't plain r²SCAN's, whose self-interaction tends to spread a carrier. The trapped hole's energy is taken from its orbital, as calculated in the same structure without that carrier.", "At a charge of −1, it has 4 O at 1.77 Å, where Ge had 4 O at 1.76 Å. At a charge of 0, with one unpaired electron and 78% of the atoms' spin on three O and one Pb, it has 4 O at 1.76 to 1.81 Å, where Ge had 4 O at 1.76 Å.", "With self-interaction taken out, the study in r²SCAN traps a hole 0.63 eV from the valence-band top, at a charge of 0. Methods can differ by half an eV or more on such a carrier, even on one structure.", "The remaining notes are on the crystal's structure and ground state.", "Learned potentials relaxed some other structures of this formula and put them higher, and DFT didn't calculate them, so one may still be lower."]}, "run_times": {"this_property": ["Our DFT code, r²SCAN single point (18 atoms, 36 k-points): 20 s on 4 vCPUs (Intel Xeon 6975P-C).", "Our DFT code, HSE06 single point with band energies (18 atoms, 45 k-points, bands at 2 k-points): 2.7 min on 16 vCPUs (AMD EPYC).", "Our DFT code, r²SCAN single point with band energies (18 atoms, 64 k-points, bands at 4 k-points): 16 s on 4 vCPUs (AMD EPYC).", "Our DFT code, r²SCAN DFPT Γ-point phonons, permittivity and Born charges with their ground state (18 atoms, 48 k-points, further k-points of its own for the field's response): 83 s on 16 vCPUs (AMD EPYC).", "pydefect, finite-size charge corrections, 14 runs: 2 to 4 s each on 4 vCPUs (AMD EPYC), summing to 38 s.", "Its runs, timed or not, include those on the perfect crystal, and the semilocal search for the defect's structures."]}}